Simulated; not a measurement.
{"step": "MoO(OH)Br2* → MoOBr2* + OH*", "face": "tetragonal MoSi₂(110)", "about": "Part of a network of reactions for the thermal atomic layer deposition of MoSi2 on itself. The slab was cut from the crystal at rev-vdW-DF2's lattice (a = 3.215, c = 7.867 Å), and is 6.8 Å thick, with its lowest 50% of atoms held and Mo and Si outermost. In rev-vdW-DF2 its surface energy is 8% above that of the lowest face that was tried, (112), at chemical potentials midway between those of the film's equilibria with its two neighbouring solids. In rev-vdW-DF2's tests of this slab with Cl, CO and an adatom, a finer k-mesh than the energies' moved an energy of adsorption by up to 0.005 eV (0.2%), a wider cell (where the site was the same) by 0.007 eV (0.3%), and more held layers by 0.04 eV (2.1%), where the percentages are of those energies' mean size. The film is taken to be this form of the crystal, though it may grow in another, or be amorphous.", "method": "Plane-wave PAW DFT in our DFT code. rev-vdW-DF2 made the structures and vibrations, from starts that learned potentials proposed, and r²SCAN+rVV10, optB88-vdW and RPBE are single points on those structures. optB88-vdW is close kin to rev-vdW-DF2, so their agreement shows little, and RPBE has no dispersion, so it binds large fragments too weakly. A star marks what is adsorbed. Each fragment is alone in its cell on a clean face, where a film that grows is crowded and rough. Energies are electronic, with no zero-point energy unless they say so. The slab is Mo28Si56, with its lowest 42 atoms held, in a cell of 1.25 nm² by 22.5 Å, with a dipole correction. Its k-mesh is 2×2 shifted for structures and 3×3 for energies, which are extrapolated from a Gaussian smearing of 0.2 eV. Each energy had a search for lower electronic states. rev-vdW-DF2's also tested for a magnet, and the other methods have spin only where it found one. Wavenumbers are with the slab held still, so by the reduced mass the stretch of a bond to one of its atoms is too low, by up to about half where that atom is much the lighter. Reactants and products are each at their lowest found, and apart, from runs that aren't among those timed here. Atoms count as bonded within 1.22 times the sum of their covalent radii plus 0.1 Å, and hollows of different stacking aren't told apart.", "search": "The learned potential PET-MAD began 18 scans and 40 guesses with the bonds half made, and refined the lowest, which it also tried at 24 other places. Another learned potential climbed from 32 copies of the lowest tops. DFT tried 3 of the lowest paths, and a lower one may exist. Moves between sites and conformers are taken to be faster than the step. One calculator jumped between all these structures, which is the likely cause of any warning on its trajectory's energy.", "known_errors": ["Against 15 barriers of small molecules on Ru, Rh, Ir and NiAl, derived from measurements (three are those of functionals that match molecular beams, one of them RPBE), the mean absolute error was 0.41 eV (46% of the mean size) in rev-vdW-DF2, 0.50 (55%) in r²SCAN+rVV10, 0.35 (39%) in optB88-vdW and 0.16 (18%) in RPBE. On average rev-vdW-DF2 put the 7 from the gas 0.56 eV (77%) too low, the 5 splittings on the surface 0.29 eV (31%) too low and the 3 recombinations 0.28 eV (22%) too high. In rev-vdW-DF2, 29 differences between them of over 0.2 eV (0.87 on average) were 58% off, and 86% had the right sign. So rev-vdW-DF2 missed our pass mark (0.2 eV and 25%, with differences under 50% off and 85% right in sign). RPBE met it. Trends between faces are barely tested. No measured case had a halogen, a precursor or a large ligand, or was on Mo or a silicide.", "In all 26 whole reactions that were checked against tabulated enthalpies (of metal halides, carbonyls and RuO₄), all four methods put the way from the gaseous precursor to the film too far uphill, by a mean 1.6 to 1.9 eV a molecule (47% to 57% of the mean size). Their spread doesn't show this error, and how it's shared among the steps is unknown.", "A random 162 steps were searched again on PET-MAD alone, about three times as hard and from another seed. In rev-vdW-DF2 its top was over 0.1 eV lower (about 14% of a typical barrier) in 24, and that much higher in 11. Only 10 of the lower ones were converged saddles that lead to the products, and those were at most 0.5 eV lower.", "As a test of the program alone, VASP made r²SCAN+rVV10 single points on the same structures for 1099 steps of smaller fragments without spin. Its barriers differed from our DFT code's by a mean 0.004 eV (0.6% of their mean size), and by at most 0.03."], "outcome": "The top is a saddle that was converged on DFT's forces, with a negative curvature along its mode. DFT relaxations from its two sides gave the structures before and after it. Those could stop at 0.05 eV/Å, so either may be a shelf and no true minimum.", "top_above_the_reactants_eV": {"rev-vdW-DF2": 0.69, "r²SCAN+rVV10": 0.67, "optB88-vdW": 0.68, "RPBE": 0.84, "range": "0.17 eV, 24% of their mean size (0.02 eV without RPBE)"}, "reaction_energy_eV": {"rev-vdW-DF2": 0.06, "r²SCAN+rVV10": -0.02, "optB88-vdW": 0.01, "RPBE": 0.17, "range": "0.19 eV, of values near zero (0.08 eV without RPBE)", "signs": "too near zero to tell"}, "rates": {"about": "By transition-state theory, at kT/h over the highest in free energy of the top and the two sides, with no tunnelling, diffusion or count of equivalent paths. Where two fragments meet, a constant is per site, and is to be multiplied by both coverages. The adsorbate's atoms vibrate harmonically on a rigid slab, with imaginary modes and those under 50 cm⁻¹ raised to that, which understates the entropy of what is loosely bound.", "°C": [200, 300, 400], "forward": {"rev-vdW-DF2_zero_point_change_to_the_top_eV": 0.0, "rev-vdW-DF2_prefactor_over_the_top_at_300_°C_per_s": "1.4e+12", "log10_rate_constant_per_s": {"rev-vdW-DF2": [4.8, 6.0, 6.9], "r²SCAN+rVV10": [5.0, 6.3, 7.1], "optB88-vdW": [5.0, 6.2, 7.1], "RPBE": [3.2, 4.8, 5.9], "range": [1.8, 1.5, 1.2], "range_without_RPBE": [0.2, 0.3, 0.2]}}, "backward": {"rev-vdW-DF2_zero_point_change_to_the_top_eV": -0.03, "rev-vdW-DF2_prefactor_over_the_top_at_300_°C_per_s": "6.2e+12", "log10_rate_constant_per_s": {"rev-vdW-DF2": [6.3, 7.4, 8.3], "r²SCAN+rVV10": [5.7, 6.9, 7.8], "optB88-vdW": [6.0, 7.2, 8.1], "RPBE": [5.9, 7.2, 8.0], "range": [0.6, 0.5, 0.5], "range_without_RPBE": [0.6, 0.5, 0.5]}}}, "in_rev-vdW-DF2": {"apart": {"MoO(OH)Br2*": "Mo to 2 Mo and 2 Si; Br to 1 Mo (×2); O to 1 Mo (×2)", "MoOBr2*": "Mo to 2 Mo and 2 Si; Br to 1 Mo (×2); O to 1 Mo and 1 Si", "OH*": "O to 1 Mo and 1 Si"}, "along_the_path": {"before": {"eV_against_the_top_on_the_structures_mesh": -0.43, "parting_Mo1–O4_Å": 2.1, "bonded": "Mo to 2 Mo and 2 Si; Br to 1 Mo (×2); O to 1 Mo; O to 1 Mo and 1 Si"}, "top": {"eV_against_the_top_on_the_structures_mesh": 0.0, "parting_Mo1–O4_Å": 2.59, "bonded": "Mo to 2 Mo and 2 Si; Br to 1 Mo (×2); O to 1 Mo and 1 Si (×2)"}, "after": {"eV_against_the_top_on_the_structures_mesh": -0.07, "parting_Mo1–O4_Å": 3.16, "bonded": "Mo to 2 Mo and 2 Si; Br to 1 Mo (×2); O to 1 Mo and 1 Si (×2)"}}, "at_the_top": {"bonds_to_the_slab_Å": {"Mo1–Si(s)": [2.33, 2.5], "Mo1–Mo(s)": [2.74, 3.12], "Br2–Mo(s)": [2.69], "Br3–Mo(s)": [2.81], "O4–Si(s)": [1.95], "O4–Mo(s)": [2.31], "O6–Si(s)": [1.76], "O6–Mo(s)": [2.12]}, "own_bonds_Å": {"Mo1–Br2": 2.61, "Mo1–Br3": 2.73, "O4–H5": 0.98, "Mo1–O6": 2.07}, "bader_charge_e": -2.31, "bader_charges_e": {"Mo1": 0.71, "Br2": -0.51, "Br3": -0.48, "O4": -1.26, "H5": 0.54, "O6": -1.31}, "work_function_eV": {"clean": 4.45, "with_it": 4.62}, "d_band_centre_of_the_bonded_atoms_when_clean_eV": -0.11, "largest_move_of_a_slab_atom_Å": 0.4, "wavenumbers_cm-1": "121i 58 72 93 98 112 139 170 196 234 246 368 402 466 502 604 797 3494", "structure_Å": "Mo1 0.00 0.00 1.73; Br2 -2.44 -0.03 2.65; Br3 0.18 -2.60 2.51; O4 1.12 2.34 1.76; H5 1.89 2.57 2.33; O6 2.01 -0.40 1.43; Si(s) -0.88 1.59 0.02; Si(s) -0.12 -1.20 -0.26; Mo(s) -2.54 -0.54 0.00; Mo(s) 1.76 1.07 -0.07; Mo(s) 0.86 -3.50 -0.07; Si(s) 0.88 3.51 0.22; Si(s) 2.61 -1.48 0.18"}}, "run_times": ["a search for a fragment's poses with the learned potential PET-MAD (90 atoms): 1,286 s on 16 vCPUs (Intel Xeon).", "a search for a step's saddles with the learned potential PET-MAD (90 atoms): 640 s on 16 vCPUs (Intel Xeon).", "rev-vdW-DF2 search for a saddle and its ends in our DFT code, with the learned potential PET-MAD choosing the steps (90 atoms): 1,523 s on 16 vCPUs (AMD EPYC).", "rev-vdW-DF2 relaxation of a slab in our DFT code (84 atoms): 23 s on 16 vCPUs (AMD EPYC).", "rev-vdW-DF2 single point on a slab in our DFT code, with a search for lower electronic states, 3 runs (84 to 90 atoms): 35 to 488 s each on 16 vCPUs (AMD EPYC, Intel Xeon).", "r²SCAN+rVV10 single point on a slab in our DFT code, with a search for lower electronic states, 2 runs (84 to 90 atoms): 131 to 251 s each on 16 vCPUs (AMD EPYC, Intel Xeon).", "optB88-vdW single point on a slab in our DFT code, with a search for lower electronic states, 2 runs (84 to 90 atoms): 46 to 63 s each on 16 vCPUs (AMD EPYC, Intel Xeon).", "RPBE single point on a slab in our DFT code, with a search for lower electronic states, 2 runs (84 to 90 atoms): 101 to 126 s each on 16 vCPUs (Intel Xeon).", "searches for saddles and their ends with a learned potential, and not DFT (90 atoms): 32 s on one shared H100.", "rev-vdW-DF2 force constants of an adsorbate by finite differences in our DFT code (90 atoms): 1,021 s on 16 vCPUs (Intel Xeon)."]}